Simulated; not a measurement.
{"formula": "Sc4Ir2CuZn", "space_group": "R-3m", "property": "orbital make-up of the electronic states", "method": {"name": "r²SCAN, with Löwdin's projections of the states", "program": "our DFT code", "known_error": "In our tests on 61 crystals, our DFT code and VASP agreed within 0.05 eV on a centre and 1 point on a share nine times in ten, but another choice of orbitals often changes a share by 10 to 60% of itself, and typically moves a centre by 0.1 eV, or by 0.3 for an early metal's d and 0.7 for a metal's p."}, "notes": ["Our DFT code projects the states on free atoms' orbitals, made orthogonal by Löwdin's method, and our own script averages over energy, so counts and shares are approximate.", "A shell's centre is the mean energy of the middle 80% of its filled states, over all its element's atoms, and its marks are the means around their 10% and 90% points. Its count includes its share of the bonds, so a formally empty shell has one too.", "In our tests against measurement (in arXiv:1505.05245 and arXiv:2007.11150), r²SCAN put the d states of Zn and Cd 1.6 to 3.2 eV too high.", "Energies are from the Fermi level, and states are counted down to −12 eV, or −17 for Sc 3d and Zn 3d. A shell may have gaps between its marks, so its centre is a mean and needn't be a level. Weight in a distant band can pull a mark far out, and the centre too.", "Densities of states are of both spins, and are converged to about 5%, except beside narrow peaks and in dips. Those at the Fermi level are averaged over about 0.1 eV, so beside a steep edge they take in its tail.", "The rest of the states lies in shells that aren't named, such as most elements' outer s, or in no orbital, as between the atoms. Most metals' empty p shells aren't projected on, so their neighbours' counts and shares take in part of that weight.", "The d shell of Sc is wide enough to take in part of the neighbours' states, so its weight in the filled states and at the Fermi level can be too high.", "These states are calculated without spin–orbit coupling, which would split Ir 5d."], "values": {"filled_shells": {"Sc 3d": {"electrons_per_atom": 1.9, "centre_eV": -2.39, "lower_mark_eV": -4.5, "upper_mark_eV": -0.4}, "Ir 5d": {"electrons_per_atom": 8.1, "centre_eV": -2.93, "lower_mark_eV": -4.0, "upper_mark_eV": -2.0}, "Cu 3d": {"electrons_per_atom": 9.7, "centre_eV": -3.32, "lower_mark_eV": -3.9, "upper_mark_eV": -2.5}, "Zn 3d": {"electrons_per_atom": 9.9, "centre_eV": -7.54, "lower_mark_eV": -7.6, "upper_mark_eV": -7.5}}, "states_at_the_fermi_level_per_eV_per_atom": 0.6, "mean_states_per_eV_per_atom_in_ranges_from_the_fermi_level": {"−1.5 to 0 eV": 0.43, "−0.3 to 0 eV": 0.59, "0 to 0.3 eV": 0.54, "0 to 1.5 eV": 0.65}, "shares_at_the_fermi_level_percent": {"Sc 3d": 47, "Ir 5d": 14, "Cu 3d": 3, "the rest": 35}, "states_at_the_fermi_level_per_eV_per_atom_of_its_element": {"Sc 3d": 0.57, "Ir 5d": 0.35, "Cu 3d": 0.16, "Zn 3d": 0.013}}, "structure": {"cell": {"a": 4.585, "c": 22.451}, "sites": [["Sc", "6c", 0, 0, 0.1234], ["Sc", "6c", 0, 0, 0.3735], ["Ir", "6c", 0, 0, 0.2494], ["Cu", "3a", 0, 0, 0], ["Zn", "3b", 0, 0, 0.5]], "relaxed_in": "r²SCAN", "starting_structure": "a calculated one from the Alexandria database"}, "ground_state": {"method": "r²SCAN", "program": "our DFT code", "energy_above_hull_meV_per_atom": 7, "magnetic_order": "none"}, "notes_on_the_results": {"notes": ["Within 1.5 eV of the Fermi level the density of states, per eV and atom and averaged over about 0.1 eV, is highest (1.06) at the upper end of that range. Within 1.5 eV of the Fermi level it is lowest (0.089) at −1.35 eV."]}, "run_times": {"this_property": ["Our DFT code, r²SCAN single point with density of states (8 atoms, 9×9×9 k-mesh, 17×17×17 k-mesh for the density of states): 24 s on 16 vCPUs (AMD EPYC)."]}}